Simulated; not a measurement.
{"formula": "Ca6As2PN", "space_group": "P2_1/c", "property": "Bader charges", "method": {"name": "r²SCAN+rVV10, with Bader's analysis of the density", "program": "our DFT code", "known_error": "In our tests on over 100 crystals, our DFT code's and VASP's mean charges of an element differed by 0.01 e in the median, and by about 0.3 e at most, in perchlorates, where our DFT code's match a calculation with all the electrons."}, "notes": ["A Bader charge is not an oxidation state: in a salt it's usually smaller, and in an alloy it also counts how the atoms share the space.", "Our own script averages the atoms' charges, and gives any maximum of the density on a bond between two like atoms of a non-metal or metalloid to those atoms.", "The remaining notes are on the crystal's structure and ground state.", "The gap in r²SCAN+rVV10 is typically 20 to 30% too narrow, by our tests."], "structure": {"cell": {"a": 6.899, "b": 7.251, "c": 12.028, "beta": 124.96}, "sites": [["Ca", "4e", 0.1599, 0.045, 0.2666], ["Ca", "4e", 0.2633, 0.6812, 0.0524], ["Ca", "4e", 0.3799, 0.2117, 0.0576], ["As", "4e", 0.2664, 0.0647, 0.7491], ["P", "2a", 0, 0, 0], ["N", "2d", 0.5, 0, 0.5]], "relaxed_in": "r²SCAN+rVV10", "starting_structure": "a calculated one from the Alexandria database"}, "values": {"mean_charges_e": {"Ca": 1.4, "As": -2.11, "P": -2.09, "N": -2.09}, "mean_basin_volumes_Å3": {"Ca": 15.1, "As": 47.5, "P": 38.1, "N": 22.7}}, "ground_state": {"method": "r²SCAN+rVV10", "program": "our DFT code", "energy_above_hull_meV_per_atom": 58, "magnetic_order": "none"}, "run_times": {"this_property": ["Our DFT code, r²SCAN+rVV10 single point with Bader charges (20 atoms, 90 k-points): 20 s on 16 vCPUs (AMD EPYC)."]}}